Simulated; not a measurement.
{"formula": "PbS", "space_group": "Fm-3m", "property": "a dopant's or impurity's charge states, levels and formation energy", "of": {"defect": "interstitial B"}, "series": ["Guests between the atoms in PbS (Fm-3m)", "B between the atoms in different crystals"], "results": {"r²SCAN+rVV10": {"method": {"name": "r²SCAN+rVV10 supercell at one k-point, searched from several starting structures in PBEsol, corrected for its size, and set against HSE06's band edges, with the energies of the states that are stable or nearly so from a larger supercell of 128 atoms at four k-points", "program": "VASP 6.6.1 for the supercells and the alignment of the band edges, and our DFT code for the host's permittivities, gap in HSE06 and competing phases, with our own scripts for the search, the relaxations and the size correction", "known_error": "As it's run here, against 10 measured levels of interstitials (all in Si or Ge), this method was 0.08 eV off on average, or 7% of the gap (18% at worst), where guessing mid-gap is 27% off. Any that it didn't find in the gap (2) count as at its edge. That passed our mark. For impurities of all sorts it missed our pass mark in Ge, since it lacked over a fifth of the levels and it often mistook the change from one guest to another: 29 levels were 24% of the gap off on average, and mostly too high. The tests of the method as it's run here weren't blind: the calculation, and our rules for which values count, were refined after results on those cases had been seen, though nothing was fitted to them. Formation energies were checked only for 8 interstitial 3d metals in Si, and were 0.43 eV (16%) from measured ones on average, and mostly too low.", "formation_energies": "They are VASP's, all shifted by under 0.01 eV, which is our DFT code's difference from it on single points at a charge of +3, each with its own elements. That is because VASP's PAW files here are lighter."}, "values": {"host_band_gap_in_HSE06_eV": 0.8, "stable_charges": [3, 1, 0], "further_charges_may_be_stable": true, "transition_levels": [{"charges": "+3/+1", "above_valence_band_eV": 0.69, "below_conduction_band_eV": 0.12}, {"charges": "+1/0", "rests_on": "a hydrogen-like model with r²SCAN's band mass", "above_valence_band_eV": 0.8, "below_conduction_band_eV": 0.0, "kind": "shallow donor"}], "formation_energy_with_fermi_level_at_valence_band_top_eV": {"+3": 0.87, "+2": 1.63, "+1": 2.24, "0": 3.04}, "formation_energy_with_fermi_level_in_mid_gap_eV": 2.07, "growth_for_these_energies": {"favours_the_defect": "most", "chemical_potentials_from_elements_at_0_K_eV": {"B": -0.15}, "in_equilibrium_with": ["elemental Pb", "solid B₆S from our own calculations"]}}, "bader_charges": {"method": "Bader's partition of r²SCAN+rVV10's density in our DFT code, on VASP's structures and spins, in units of e. They are usually much smaller than formal charges.", "by_the_cell's_charge": {"+3": {"guest": 1.41, "nearest_neighbours": [{"element": "S", "count": 4, "mean_charge": -1.05, "in_the_perfect_crystal": -1.06}]}, "+1": {"guest": 1.23, "nearest_neighbours": [{"element": "S", "count": 3, "mean_charge": -1.11, "in_the_perfect_crystal": -1.06}]}}}, "second_code": {"method": "Our DFT code repeated the stable states in r²SCAN+rVV10 as single points on VASP's structures and spins, with its own PAW files and its own energies of the elements. It then searched each for a lower electronic state, with the spin free and the atoms held. The structures, the band edges, any change in a larger supercell and any hydrogen-like estimate are taken from the first calculation, so those aren't checked.", "levels_above_valence_band": {"(+3/+1)": {"VASP_eV": 0.69, "dft_eV": 0.68, "difference_as_percent_of_the_gap": -0.4}}, "formation_energy_from_the_elements_in_mid_gap": {"VASP_eV": 1.93, "dft_eV": 1.93, "difference_as_percent": -0.1}, "search_by_charge": {"+3": "It found no state more than 0.05 eV lower.", "+1": "It found no state more than 0.05 eV lower."}}}, "HSE06": {"method": {"name": "HSE06 supercell at one k-point, with the atoms relaxed from where r²SCAN+rVV10 left them after a search in PBEsol, and corrected for its size, with r²SCAN+rVV10's changes of energy in a larger supercell of 128 atoms at four k-points", "program": "Our DFT code, after the semilocal runs in VASP 6.6.1, with our own scripts for the search, the relaxations and the size correction", "known_error": "As it's run here, against 9 measured levels of interstitials (all in Si or Ge), this method was 0.13 eV off on average, or 12% of the gap (28% at worst), where guessing mid-gap is 26% off. Any that it didn't find in the gap (2) count as at its edge. That missed our pass mark, since it lacked over a fifth of the levels. It gave no value for 1 more. For impurities of all sorts it missed our pass mark in Ge, since it lacked over a fifth of the levels and it often mistook the change from one guest to another: 30 levels were 24% of the gap off on average, and mostly too high. The tests of the method as it's run here weren't blind: the calculation, and our rules for which values count, were refined after results on those cases had been seen, though nothing was fitted to them."}, "values": {"host_band_gap_eV": 0.8, "stable_charges": [3, 1, 0], "further_charges_may_be_stable": true, "transition_levels": [{"charges": "+3/+1", "above_valence_band_eV": 0.78, "below_conduction_band_eV": 0.03}, {"charges": "+1/0", "rests_on": "a hydrogen-like model with r²SCAN's band mass", "above_valence_band_eV": 0.8, "below_conduction_band_eV": 0.0, "kind": "shallow donor"}]}}, "DD-RSH-CAM": {"method": {"name": "DD-RSH-CAM supercell at one k-point, with the atoms relaxed from where r²SCAN+rVV10 left them after a search in PBEsol, and corrected for its size, with r²SCAN+rVV10's changes of energy in a larger supercell of 128 atoms at four k-points", "program": "Our DFT code, after the semilocal runs in VASP 6.6.1, with our own scripts for the search, the relaxations and the size correction", "known_error": "As it's run here, against 9 measured levels of interstitials (all in Si or Ge), this method was 0.23 eV off on average, or 20% of the gap (54% at worst), and mostly too high, where guessing mid-gap is 26% off. Any that it didn't find in the gap (2) count as at its edge. That missed our pass mark, since it lacked over a fifth of the levels. It gave no value for 1 more. For impurities of all sorts it missed our pass mark in Ge, since it lacked over a fifth of the levels and it often mistook the change from one guest to another: 30 levels were 23% of the gap off on average, and mostly too high. The tests of the method as it's run here weren't blind: the calculation, and our rules for which values count, were refined after results on those cases had been seen, though nothing was fitted to them."}, "values": {"host_band_gap_eV": 0.59, "stable_charges": [3, 2, 1, 0], "transition_levels": [{"charges": "+3/+2", "rests_on": "a hydrogen-like model with r²SCAN's band mass", "above_valence_band_eV": 0.59, "below_conduction_band_eV": 0.0, "kind": "shallow donor"}, {"charges": "+2/+1", "rests_on": "a hydrogen-like model with r²SCAN's band mass", "above_valence_band_eV": 0.59, "below_conduction_band_eV": 0.0, "kind": "shallow donor"}, {"charges": "+1/0", "rests_on": "a hydrogen-like model with r²SCAN's band mass", "above_valence_band_eV": 0.59, "below_conduction_band_eV": 0.0, "kind": "shallow donor"}]}}}, "agreement": "The functionals r²SCAN+rVV10, HSE06 and DD-RSH-CAM agree that this defect can turn positive (a donor level), but not on its charges: in r²SCAN+rVV10 and HSE06 it is stable at a charge of +3, +1 and 0; in DD-RSH-CAM at +3, +2, +1 and 0. A level counts here however deep it is, and needn't dope the crystal. Further charges may be stable in r²SCAN+rVV10 and HSE06. Of the levels that can be compared, (+3/+1) differs most: r²SCAN+rVV10 and HSE06 put it 86% and 98% of the way up their gaps, and differ by 12% of the gap. These results aren't independent: the hybrids start from r²SCAN+rVV10's structures and spins, or from each other's, and try no other charge, and r²SCAN+rVV10 takes HSE06's band edges.", "formation_energy_from_the_elements_in_mid_gap": {"about": "The guest comes from its element at 0 K, and any atom that it replaces returns to its own, so no compound limits their chemical potentials. The Fermi level is in the middle of HSE06's gap, and each method has its own lowest charge there. The elements have r²SCAN's structures and magnetic orders in each method, but for weak moments and moves worth under 0.05 eV, and any change that r²SCAN found in a larger supercell is added in each. Unless it's noted otherwise, the r²SCAN and rev-vdW-DF2 values are VASP's, shifted by our DFT code's difference from it on single points in r²SCAN. The HSE06 value comes from the same code and supercells as its levels, with no dispersion forces. The rev-vdW-DF2 value comes from single points in VASP on r²SCAN's structures and spins, at each charge within 0.5 eV of the lowest in r²SCAN. HSE06's and rev-vdW-DF2's formation energies haven't been checked against measurements.", "r²SCAN+rVV10": {"program": "VASP, shifted towards our DFT code", "charge": 3, "energy_eV": 1.93}, "HSE06": {"program": "our DFT code", "charge": 3, "energy_eV": 1.67, "by_charge_with_fermi_level_at_valence_band_top_eV": {"+3": 0.46, "+1": 2.01}}, "rev-vdW-DF2": {"program": "VASP, shifted towards our DFT code", "charge": 3, "energy_eV": 2.11}, "agreement": {"on_the_sign": "they agree", "spread_eV": 0.44, "spread_as_percent_of_the_mean_size": 23}}, "explaining_quantities": {"about": "These are for the first supercell, and the charges that came out stable, except those whose energy is only an estimate. Each functional relaxes from the last one's structure, and stops once it's predicted to gain under 8 meV more (16 in r²SCAN, after its first step), so distances may be a few hundredths of an Å off its own minimum, or still the last one's. One k-point can split bonds that should be equal, by as much as 6% for a soft centre in a narrow gap, and so a splitting of that size doesn't show a real distortion. A guest's move off its site may be false too. Orbitals are Kohn–Sham ones at the supercell's one k-point, which misses the band edges, and count from that functional's own valence-band top with no correction for the cell's charge, so they aren't transition levels. The nearest atoms needn't all be bonded.", "host_band_edges_on_r²SCAN+rVV10's_structure_with_the_mean_potentials_aligned": {"r²SCAN+rVV10": {"valence_band_top_eV": 0.0, "conduction_band_bottom_eV": 0.6}, "HSE06": {"valence_band_top_eV": -0.15, "conduction_band_bottom_eV": 0.66}}, "host_static_permittivity_in_r²SCAN_principal_values": [217.1, 217.1, 217.1], "r²SCAN+rVV10": {"moments_and_shares": "within VASP's atomic spheres", "by_charge": {"+3": {"nearest_atoms_Å": {"S": [1.97, 1.97, 1.97, 1.97]}, "largest_move_of_a_host_atom_Å": 0.64, "the_cell's_moment_μB": 0, "highest_filled_orbital": {"eV": -0.5, "percent_on_the_guest": 0}, "lowest_empty_orbital": {"eV": 0.84, "percent_on_the_guest": 1}}, "+1": {"nearest_atoms_Å": {"S": [1.91, 1.91, 1.91], "Pb": [2.4]}, "largest_move_of_a_host_atom_Å": 1.22, "the_cell's_moment_μB": 0, "highest_filled_orbital": {"eV": 0.23, "percent_on_the_guest": 9}, "lowest_empty_orbital": {"eV": 0.95, "percent_on_the_guest": 0}}}}, "HSE06": {"moments_and_shares": "Hirshfeld's and Voronoi's, in our DFT code", "by_charge": {"+3": {"nearest_atoms_Å": {"S": [1.96, 1.96, 1.96, 1.96]}, "largest_move_of_a_host_atom_Å": 0.64, "the_cell's_moment_μB": 0, "highest_filled_orbital": {"eV": -0.54, "percent_on_the_guest": 0}, "lowest_empty_orbital": {"eV": 1.11, "percent_on_the_guest": 1}}, "+1": {"nearest_atoms_Å": {"S": [1.9, 1.9, 1.91], "Pb": [2.4]}, "largest_move_of_a_host_atom_Å": 1.22, "the_cell's_moment_μB": 0, "highest_filled_orbital": {"eV": 0.25, "percent_on_the_guest": 10}, "lowest_empty_orbital": {"eV": 1.19, "percent_on_the_guest": 0}}}}, "DD-RSH-CAM": {"moments_and_shares": "Hirshfeld's and Voronoi's, in our DFT code", "by_charge": {"+3": {"nearest_atoms_Å": {"S": [1.95, 1.95, 1.95, 1.95]}, "largest_move_of_a_host_atom_Å": 0.64, "the_cell's_moment_μB": 0, "highest_filled_orbital": {"eV": -0.58, "percent_on_the_guest": 0}, "lowest_empty_orbital": {"eV": 0.92, "percent_on_the_guest": 1}}}}}, "structure": {"host": {"relaxed_in": "r²SCAN+rVV10", "relaxed_by": "our DFT code", "cell": {"a": 5.942}, "sites": [["Pb", "4a", 0, 0, 0], ["S", "4b", 0.5, 0.5, 0.5]], "starting_structure": "a measured one from the Crystallography Open Database"}, "defect_in_r²SCAN+rVV10": {"supercell_vectors_Å": [[8.913, 0.0, -8.913], [0.0, 8.913, -8.913], [8.913, 8.913, 0.0]], "the_16_nearest_atoms_from_the_guest_by_charge_Å": {"+3": [["S", -1.15, 1.11, 1.15], ["S", 1.15, 1.11, -1.15], ["S", -1.15, -1.11, -1.15], ["S", 1.15, -1.11, 1.15], ["Pb", 1.73, 1.71, 1.72], ["Pb", -1.71, -1.75, 1.7], ["Pb", 1.7, -1.75, -1.71], ["Pb", -1.73, 1.71, -1.74], ["Pb", -1.5, 4.41, 1.46], ["Pb", 1.47, 4.42, -1.51], ["Pb", -1.51, 1.46, 4.45], ["Pb", -4.46, 1.47, 1.49], ["Pb", 1.49, -4.46, 1.48], ["Pb", 4.46, 1.47, -1.53], ["Pb", 1.5, 1.47, -4.47], ["Pb", 1.5, -1.54, 4.47]], "+1": [["S", -1.77, 0.5, 0.52], ["S", 0.51, 0.5, -1.77], ["S", 0.59, -1.72, 0.59], ["Pb", 1.45, 1.26, 1.44], ["Pb", 0.68, -2.39, -2.32], ["Pb", -2.32, -2.39, 0.68], ["Pb", -2.43, 0.62, -2.43], ["S", 0.66, 3.89, 0.67], ["S", -2.33, -2.34, -2.33], ["S", 0.51, 0.63, 4.03], ["S", 4.04, 0.63, 0.52], ["Pb", 0.68, 3.62, -2.19], ["Pb", -2.2, 3.62, 0.68], ["Pb", 3.65, 0.63, -2.3], ["Pb", -2.3, 0.63, 3.66], ["Pb", 3.77, -2.27, 0.68]]}}}, "notes": {"on all the methods": ["Charges from +3 to −1 were calculated, in a supercell of 54 atoms whose images lie 12.6 Å apart. There, at one mean-value k-point, away from Γ, VASP relaxed 117 defect structures with PBEsol, and then, with r²SCAN+rVV10, the best at each charge that the defect held. A relaxation stops, often at its first step in the second functional, once it is predicted to gain under 4 meV more in the first or 8 meV in the second (16 after its first step), and that gain is counted. One that runs out of steps may have up to 50 meV left. The size correction (after Kumagai and Oba) uses a static permittivity of over 200. Of the structures in PBEsol, 72 began from random places, at charges of +3, +2 and +1, and 15 of these came to no usable end. An earlier best structure at each such charge was also relaxed further in PBEsol, towards a tolerance of 0.2 meV. Where PBEsol left other forms near the best there, the lowest few were relaxed in r²SCAN+rVV10 too. Last, ten in PBEsol began from the best structure of a nearby charge. That stage found no clearly lower state that is counted. Since the first supercell's size can decide between close structures, four more of them, at charges of +3 and +1, were relaxed in r²SCAN+rVV10 in a larger one too. No clearly lower state came of that.", "Only its likeliest places and some random ones were calculated, so a lower one may have been missed.", "A guest that takes a host atom's site, and leaves that atom between the others, can count as this defect too, but the search often misses such forms. The values aren't compared with those of the two as separate defects, which may cost less.", "Only the nearest neighbours are listed, so longer bonds may be left out.", "Every value leaves out spin–orbit coupling, which in r²SCAN+rVV10 narrows the host's gap by 0.48 eV (82%).", "The host was relaxed with its symmetry kept. On a coarser k-mesh that both codes took, VASP's gap with the supercell's PAW files differs from our DFT code's in HSE06 by +0.011 eV (+1.4%), and in DD-RSH-CAM by +0.051 eV (+8.7%). The conduction-band bottom is set by our DFT code's gap, so depths below it from VASP's cells would change by as much against VASP's own.", "DD-RSH-CAM's share of exact exchange comes from the electronic permittivity in r²SCAN, and wasn't made self-consistent. Fitted to the screening in the random-phase approximation on r²SCAN's bands, its inverse range is 1.22 Å⁻¹.", "Spin–orbit coupling closes the host's gap in r²SCAN, or nearly does, and may invert its bands, so that gap's change may understate how far the edges move.", "The search can still miss a lower structure. In 91 settled defects of a random sample, twelve further random starting structures at each charge that they held lowered the least energy at some Fermi level by over 0.1 eV in 11, in r²SCAN's first supercell. The median of those falls was 0.4 eV (17% of the gap), and the largest 1.9 eV. Counting unstable charges too, 27 of 424 states fell by over 0.1 eV. This record's search had one more round than was tested there, and how often that still misses a structure wasn't measured.", "To scale any error here, 0.1 eV is 12% of this crystal's gap in HSE06. The tests and other runs of ours that the methods' notes cite mostly used earlier builds of the programs."], "on r²SCAN+rVV10": ["Aligned by the mean electrostatic potential, HSE06's valence-band top lies 0.15 eV below r²SCAN+rVV10's, and its conduction-band bottom 0.06 eV above r²SCAN+rVV10's, whose gap is 0.60 eV with the supercell's settings. Unless it is said below, a deep level stays put while those edges move, so its depth changes by that edge's shift.", "With r²SCAN+rVV10, VASP also relaxed the states that are stable or nearly so in a larger supercell, of 128 atoms whose images lie 16.8 Å apart, and corrected them likewise. That changed their energies by +0.16 eV at +3, +0.27 eV at +2 and +0.42 eV at +1. In that cell they and the perfect crystal were last relaxed with four k-points in place of one, which by itself changed their energies by up to 0.06 eV, except that a state with a trapped or a widely spread carrier kept one, and takes that change from a state without it. The results include those changes, while the structures and the relaxation that follows a capture are the first cell's. Any other charge takes the change of the nearest one that was repeated. Counting from the valence-band top, the first cell alone gave (+3/+1) at 0.56 eV; (+1/0) shallow, under 0.01 eV from the conduction-band bottom by a hydrogen-like model. A still larger cell might move (+3/+1) and the formation energy by up to as much again, either way.", "The level (+3/+1) takes more than one electron at once, but there the charge +2 lies 0.07 eV higher, so near that a negative U isn't shown. The level (+1/0) is shallow: no deeper state of its electron was found by a search that began in PBEsol, and a hydrogen-like model with a calculated band mass of 0.19 free-electron masses binds it by under 0.01 eV.", "At a charge of +3, it has 4 S at 1.97 Å. At a charge of +1, it has 3 S at 1.91 Å, and one Pb atom has moved 1.2 Å away from it.", "From its element at 0 K, whatever else that would form, it costs 0.15 eV less.", "The following capture's numbers are only for information, and aren't settled, since a carrier has a wide orbital, which so small a cell confines. At a charge of +1 the defect can capture a hole from the valence-band top, which frees 0.61 eV. The atoms then move, by 4.2 amu^½ Å in mass-weighted distance. Any error in HSE06's gap passes into these energies. This capture is at the level (+2/+1), 0.61 eV above the valence-band top and 0.19 eV below the conduction-band bottom. That isn't among the levels above, since the state at a charge of +2 misses being stable by 0.07 eV where it comes nearest. In that state, with one unpaired electron and 36% of the atoms' spin on one Pb and one B, it has 3 S at 1.86 Å, and one Pb atom has moved 1.1 Å away from it.", "With the Fermi level at the valence-band top, the formation energy is 4.77 eV at a charge of −1. By these runs that charge is never stable, and in a larger cell the defect may not keep it.", "The chemical potentials rest on energies at 0 K in r²SCAN+rVV10, by our DFT code, of the elements, the host and any competing phases, each relaxed within its symmetry and searched for lower magnetic states in small cells. Those phases were picked from lists of known and predicted crystals by earlier calculations and learned potentials' estimates, so one may have been missed. Unmeasured cells that seem to be only the host with a little of the guest weren't counted.", "The potentials depend on a compound of which our lists have no measured structure. If it isn't really so stable, the defect would usually cost less."], "on HSE06": ["Our DFT code then relaxed the perfect cell and six of the defect's structures in HSE06, on the same lattice but without dispersion forces. The perfect cell's atoms hardly moved. The valence-band top is the perfect cell's highest level, moved by HSE06's step from its k-point to the true top, and the gap of 0.8 eV is HSE06's by our DFT code.", "At each structure's end our DFT code searched for a lower electronic state, with the net spin free. The atoms were held in that search, so it can miss a state that is lower only once they have moved. For the states that count it found none more than 0.03 eV lower.", "With r²SCAN+rVV10, VASP also relaxed the states that are stable or nearly so in a larger supercell, of 128 atoms whose images lie 16.8 Å apart, and corrected them likewise. That changed their energies by +0.16 eV at +3, +0.27 eV at +2 and +0.42 eV at +1. In that cell they and the perfect crystal were last relaxed with four k-points in place of one, which by itself changed their energies by up to 0.06 eV, except that a state with a trapped or a widely spread carrier kept one, and takes that change from a state without it. HSE06 wasn't run in that cell, and its energies at those charges are given the same changes. A still larger cell might move a level by up to as much again, either way. Any other charge takes the change of the nearest one that was repeated.", "As the Fermi level rises through the gap, the defect's charge goes from +3 to +1, then 0. (+3/+1) lies 0.78 eV above the valence-band top and 0.03 eV below the conduction-band bottom. It takes more than one electron at once, but there the charge +2 lies 0.02 eV higher by a hydrogen-like estimate, so near that a negative U isn't shown. (+1/0) is shallow: no deeper state of its electron was found, and a hydrogen-like model with a calculated band mass of 0.19 free-electron masses binds it by under 0.01 eV. No negative state was found to be stable in the gap.", "Counting from the valence-band top, the study from r²SCAN+rVV10's energies, in the same gap, has (+3/+1) at 0.69 eV; (+1/0) shallow, under 0.01 eV from the conduction-band bottom by a hydrogen-like model.", "At a charge of +3, it has 4 S at 1.96 Å. At a charge of +1, it has 3 S at 1.90 Å, and one Pb atom has moved 1.2 Å away from it.", "The defect's own relaxation in HSE06 gained 0.04 eV at +3, 0.04 eV at +2, 0.02 eV at +1, 0.02 eV at 0 and 0.01 eV at −1.", "These further numbers aren't settled. Another state at a charge of 0 isn't counted, since some of the charge is in a band. If it is counted, then by HSE06's own states, at +3, +2, +1, 0 and −1, (+1/0) lies 0.26 eV inside the conduction band. The energy of so spread an electron depends on the cell. At its one k-point, the perfect crystal's lowest empty level lies 0.35 eV above the conduction-band bottom, and the electron gains up to 0.09 eV by exchange with itself.", "A shallow level's depth isn't the hybrid's own, since the model takes the mass and permittivity that the study in r²SCAN used."], "on DD-RSH-CAM": ["Our DFT code then relaxed the perfect cell and six of the defect's structures in DD-RSH-CAM, on the same lattice but without dispersion forces. The perfect cell's atoms hardly moved. The valence-band top is the perfect cell's highest level, moved by DD-RSH-CAM's step from its k-point to the true top, and the gap of 0.6 eV is DD-RSH-CAM's by our DFT code. DD-RSH-CAM's share of exact exchange falls from 100% at short range to 7% at long range, which is the inverse of the crystal's electronic permittivity, and is half way between at 0.4 Å.", "At each structure's end our DFT code searched for a lower electronic state, with the net spin free. The atoms were held in that search, so it can miss a state that is lower only once they have moved. For the states that count it found none more than 0.03 eV lower.", "With r²SCAN+rVV10, VASP also relaxed the states that are stable or nearly so in a larger supercell, of 128 atoms whose images lie 16.8 Å apart, and corrected them likewise. That changed their energies by +0.16 eV at +3, +0.27 eV at +2 and +0.42 eV at +1. In that cell they and the perfect crystal were last relaxed with four k-points in place of one, which by itself changed their energies by up to 0.06 eV, except that a state with a trapped or a widely spread carrier kept one, and takes that change from a state without it. DD-RSH-CAM wasn't run in that cell, and its energies at those charges are given the same changes. A still larger cell might move a level by up to as much again, either way. Any other charge takes the change of the nearest one that was repeated.", "As the Fermi level rises through the gap, the defect's charge goes from +3 to +2, then +1, then 0. (+3/+2) is shallow: no deeper state of its electron was found, and a hydrogen-like model with a calculated band mass of 0.19 free-electron masses binds it by under 0.01 eV. (+2/+1) is shallow: no deeper state of its electron was found, and a hydrogen-like model with a calculated band mass of 0.19 free-electron masses binds it by under 0.01 eV. (+1/0) is shallow: no deeper state of its electron was found, and a hydrogen-like model with a calculated band mass of 0.19 free-electron masses binds it by under 0.01 eV. No negative state was found to be stable in the gap (though the crossing (+3/−1) lies only 0.32 eV inside the conduction band).", "Counting from the valence-band top, the study from r²SCAN+rVV10's energies, in HSE06's gap of 0.8 eV, has (+3/+1) at 0.69 eV; (+1/0) shallow, under 0.01 eV from the conduction-band bottom by a hydrogen-like model. That puts (+3/+1) 0.12 eV below HSE06's conduction-band bottom.", "At a charge of +3, it has 4 S at 1.95 Å.", "At a charge of +1 it can rearrange, but the best such structure that was found misses being stable by 0.05 eV where it comes nearest: it has 3 S at 1.90 Å, and one Pb atom has moved 1.2 Å away from it.", "The defect's own relaxation in DD-RSH-CAM gained 0.03 eV at +3, 0.03 eV at +2, 0.02 eV at +1, 0.02 eV at 0 and 0.01 eV at −1.", "These further numbers aren't settled. Another state at a charge of 0 isn't counted, since some of the charge is in a band. If it is counted, then by DD-RSH-CAM's own states, at +3, +2, +1, 0 and −1, (+1/0) lies 0.26 eV inside the conduction band. The energy of so spread an electron depends on the cell. At its one k-point, the perfect crystal's lowest empty level lies 0.37 eV above the conduction-band bottom, and the electron gains up to 0.12 eV by exchange with itself.", "A shallow level's depth isn't the hybrid's own, since the model takes the mass and permittivity that the study in r²SCAN used."]}, "run_times": ["HSE06 single point, with a search for lower states, in our DFT code (54 atoms): 236 s on 8 vCPUs (AMD EPYC).", "HSE06 relaxation, with a search for lower states, in our DFT code, 7 runs (54 to 55 atoms): 85 to 1,474 s each on 8 vCPUs (AMD EPYC, Intel Xeon).", "HSE06 band edges of the host in our DFT code (2 atoms): 5 s on 16 vCPUs (AMD EPYC).", "DD-RSH-CAM single point, with a search for lower states, in our DFT code (54 atoms): 211 s on 8 vCPUs (AMD EPYC).", "DD-RSH-CAM relaxation, with a search for lower states, in our DFT code, 7 runs (54 to 55 atoms): 161 to 768 s each on 8 vCPUs (AMD EPYC, Intel Xeon).", "DD-RSH-CAM band edges of the host in our DFT code (2 atoms): 6 s on 16 vCPUs (AMD EPYC).", "HSE06 single point of a reference in our DFT code (12 atoms): 18 s on 8 vCPUs (AMD EPYC).", "r²SCAN+rVV10 single point, with a search for lower states, in our DFT code, 3 runs (54 to 55 atoms): 29 to 38 s each on 8 vCPUs (AMD EPYC).", "r²SCAN+rVV10 single point of a reference in our DFT code (12 atoms): 3 s on 8 vCPUs (AMD EPYC)."]}